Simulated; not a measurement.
{"formula": "Ca4GeS5", "space_group": "I4", "property": "piezoelectric response", "method": {"name": "r²SCAN, from the Berry phases and stresses of strained cells, the Born charges and the vibrations at Γ, at 0 K", "program": "dft", "known_error": "In our tests of r²SCAN on three crystals like wurtzite, d₃₃ was 2 to 20% from the measured one, and a soft crystal's coefficients, or those whose electrons' and atoms' parts largely cancel, can be much further off."}, "notes": ["The coefficients are the independent ones of one domain, in Voigt's notation, with x along a and y in the plane of a and b. e is for a held strain, and d for a free crystal. Both change sign in the inverted crystal.", "The remaining notes are on the crystal's structure and ground state.", "The gap in r²SCAN is typically 20 to 30% too narrow, by our tests."], "caution": "Some of these results are doubtful; see the notes after them.", "values": {"largest_longitudinal_e_C_per_m2": 0.96, "largest_longitudinal_d_pC_per_N": 16.6, "largest_shear_d_pC_per_N": 41.6, "size_of_hydrostatic_d_pC_per_N": 3.1, "largest_longitudinal_g_mV_m_per_N": 47.2, "largest_thickness_coupling_k2_percent": 2.8, "largest_shear_thickness_coupling_k2_percent": 8.5, "largest_clamped_film_e31f_C_per_m2": 1.43, "largest_harvesting_figure_GPa": 4.9, "e_C_per_m2": {"e14": 0.44, "e15": -1.11, "e31": -0.21, "e33": -0.11}, "d_pC_per_N": {"d14": 16.5, "d15": -41.6, "d31": -1.3, "d33": -0.5}, "elastic_constants_GPa": {"C11": 124, "C12": 29.5, "C13": 19.9, "C33": 128, "C44": 26.6, "C66": 40.2, "C16": -12.3}}, "structure": {"cell": {"a": 8.962, "c": 5.683}, "sites": [["Ca", "8c", 0.1016, 0.3004, 0], ["Ge", "2a", 0, 0, 0.4717], ["S", "2a", 0, 0, 0.0505], ["S", "8c", 0.0996, 0.2984, 0.4984]], "relaxed_in": "r²SCAN", "starting_structure": "a calculated one from the Alexandria database"}, "ground_state": {"method": "r²SCAN", "program": "dft", "energy_above_hull_meV_per_atom": 54, "magnetic_order": "none"}, "notes_on_the_results": {"notes": ["The longitudinal e is largest in size along any direction 54° from c, at −0.96 C/m². Of that, −0.01 comes from the electrons with the atoms held, and −0.95 from the atoms' shifts, to which the vibration at 48 cm⁻¹ (67% Ge and 26% S, by kinetic energy) gives −0.89.", "A plate's most nearly longitudinal thickness vibration has a coupling k² of up to 2.8%, with the plate's normal along (x, y, z) = (−0.25, 0.71, 0.66). Along it, the static permittivity with the cell held is 37.1, and the stiffness against stretching is 95 GPa. A shear thickness vibration's k² is up to 8.5%, with the normal along any direction normal to c. Its motion is along (x, y, z) = (0.00, 0.00, 1.00) if the normal lies along x, with an e of 1.11 C/m² in size and a stiffness at zero field of 26.6 GPa. The static permittivity along that normal is 56.3.", "In a film that its substrate holds in the plane, the transverse coefficient e₃₁,f, which is the charge on its faces for a stretch in the plane, is up to 1.43 C/m² in size, with the film's normal along (x, y, z) = (0.81, 0.38, 0.45). With that normal, e₃₁,f is +1.43 C/m² for a stretch along (x, y, z) = (−0.51, 0.08, 0.85), against +0.03 for one across that. Of the +1.43, +0.10 comes from the electrons with the atoms held, and +1.33 from the atoms' shifts, to which the vibration at 48 cm⁻¹ (67% Ge and 26% S, by kinetic energy) gives +1.54. The harvesting figure e₃₁,f²/ε is up to 4.9 GPa, with the normal along (x, y, z) = (−0.20, 0.81, 0.55), where e₃₁,f is 1.39 C/m² in size and the film's relative permittivity is 44.4.", "In size, the largest longitudinal d is 16.6 pC/N, along any direction 55° from c. The largest voltage coefficient g of a plate with electrodes on its faces, which is d over the free crystal's permittivity, both along its normal, is 47.2 mV m/N, along any direction 40° from c. The largest shear coefficient of any cut is 41.6 pC/N in size, with the field along any direction normal to c, and the shear in a plane that contains the field. The hydrostatic coefficient, which is the polarisation that an equal pressure on all sides gives, is 3.1 pC/N in size. For a field along the polar axis, in whichever sense gives the larger result, the least of the three principal strain coefficients is 0.5 pC/N. That is no further from zero than its error of 0.8 pC/N, so its sign isn't settled."]}, "run_times": {"this_property": ["r²SCAN DFPT Γ-point phonons, permittivity and Born charges with their ground state (10 atoms, 81 k-points, 324-point k-mesh for the density and further k-points of its own for the field's response): 57 s on 16 vCPUs (Intel Xeon).", "r²SCAN DFPT Γ-point phonons with their ground state (10 atoms, 256 k-points): 59 s on 16 vCPUs (AMD EPYC).", "r²SCAN single point with Berry-phase polarisation, 5 runs (10 atoms, 5×5×5 k-mesh): 14 to 34 s each on 4 vCPUs (Intel Xeon), summing to 2.1 min.", "Together these used 39 vCPU-minutes."]}}